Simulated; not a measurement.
{"formula": "CrRh", "space_group": "C2/m", "property": "orbital make-up of the electronic states", "method": {"name": "r²SCAN, with Löwdin's projections of the states", "program": "our DFT code", "known_error": "In our tests on 61 crystals, our DFT code and VASP agreed within 0.05 eV on a centre and 1 point on a share nine times in ten, but another choice of orbitals often changes a share by 10 to 60% of itself, and typically moves a centre by 0.1 eV, or by 0.3 for an early metal's d and 0.7 for a metal's p."}, "notes": ["Our DFT code projects the states on free atoms' orbitals, made orthogonal by Löwdin's method, and our own script averages over energy, so counts and shares are approximate.", "A shell's centre is the mean energy of the middle 80% of its filled states, over all its element's atoms, and its marks are the means around their 10% and 90% points. Its count includes its share of the bonds, so a formally empty shell has one too.", "Energies are from the Fermi level, and states are counted down to −12 eV, or −17 for Cr 3d. A shell may have gaps between its marks, so its centre is a mean and needn't be a level. Weight in a distant band can pull a mark far out, and the centre too.", "Densities of states are of both spins, and are converged to about 5%, except beside narrow peaks and in dips. Those at the Fermi level are averaged over about 0.1 eV, so beside a steep edge they take in its tail.", "The rest of the states lies in shells that aren't named, such as most elements' outer s, or in no orbital, as between the atoms. Most metals' empty p shells aren't projected on, so their neighbours' counts and shares take in part of that weight.", "The remaining notes are on the crystal's structure and ground state.", "r²SCAN puts the magnetic metals Cr, Fe and Co too low in energy beside many of their compounds, so one that has been made can seem unstable, most of all where that element is among its competing phases.", "r²SCAN can give a metal moments that are too large, or that the real one lacks, and can choose the wrong order.", "r²SCAN's large moments on Cr made several metals' volumes over 5% too large in our tests."], "caution": "The crystal's structure or ground state is in some doubt; see the notes after the results.", "values": {"filled_shells": {"Cr 3d": {"electrons_per_atom": 4.9, "centre_eV": -2.07, "lower_mark_eV": -4.4, "upper_mark_eV": -0.6}, "Rh 4d": {"electrons_per_atom": 8.3, "centre_eV": -3.11, "lower_mark_eV": -5.0, "upper_mark_eV": -1.0}}, "states_at_the_fermi_level_per_eV_per_atom": 0.75, "mean_states_per_eV_per_atom_in_ranges_from_the_fermi_level": {"−1.5 to 0 eV": 1.25, "−0.3 to 0 eV": 0.67, "0 to 0.3 eV": 0.8, "0 to 1.5 eV": 0.73}, "shares_at_the_fermi_level_percent": {"Cr 3d": 45, "Rh 4d": 42, "the rest": 14}, "states_at_the_fermi_level_per_eV_per_atom_of_its_element": {"Cr 3d": 0.67, "Rh 4d": 0.62}}, "structure": {"cell": {"a": 9.741, "b": 2.713, "c": 4.635, "beta": 117.26}, "sites": [["Cr", "4i", 0.1226, 0, 0.2861], ["Rh", "4i", 0.3728, 0, 0.21]], "relaxed_in": "r²SCAN", "starting_structure": "a calculated one from the Alexandria database"}, "ground_state": {"method": "r²SCAN", "program": "our DFT code", "energy_above_hull_meV_per_atom": 38, "magnetic_order": "antiferromagnetic"}, "notes_on_the_results": {"notes": ["Within 1.5 eV of the Fermi level the density of states, per eV and atom and averaged over about 0.1 eV, is highest (1.70) at −0.70 eV. Within 1.5 eV of the Fermi level it is lowest (0.39) at +1.45 eV.", "The remaining notes are on the crystal's structure and ground state.", "The crystal lies 38 meV per atom above another structure of this formula, one built by analogy with a form of MoRh, in space group Pmma.", "In its magnetic order, a distortion strains the crystal by up to 0.6% and shifts atoms by up to 0.06 Å, which is averaged out in the structure that is given."]}, "run_times": {"this_property": ["Our DFT code, r²SCAN single point with density of states (8 atoms, 648 k-points, 3,584-point k-mesh for the density of states, spin-polarised): 1.9 min on 16 vCPUs (Intel Xeon)."]}}